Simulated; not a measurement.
{"formula": "Sr7H12Cl2", "space_group": "P-6", "property": "effective masses", "method": {"name": "r²SCAN without spin–orbit coupling or phonons, as the bare bands' conductivity masses, averaged over each edge's carriers at 300 K", "program": "The DFT code and BoltzTraP2 26.3.1", "known_error": "We have no test on bands as narrow as its holes', whose masses depend strongly on the functional, and whose real carriers often hop as small polarons, while in our tests the electrons' masses of 12 semiconductors were 8% off HSE06's."}, "notes": ["A carrier's mass is the harmonic mean over directions.", "The distance to the next band is the least at one k-point, among the states within 0.1 eV of the edge.", "Spin–orbit coupling splits a degenerate valence top, and can make the holes' density-of-states mass lighter.", "The remaining notes are on the crystal's structure and ground state.", "The gap in r²SCAN is typically 20 to 30% too narrow, by our tests."], "values": {"electron_mass_mₑ": 3.0, "electron_masses_by_direction_mₑ": {"in the ab plane": 4.8, "along c": 1.7}, "electron_density_of_states_mass_mₑ": 7.3, "effective_density_of_conduction_states_at_300_K_per_cm3": 5e+20, "conduction_bottom_at": "H", "distance_to_the_next_conduction_band_eV": 0.04, "hole_mass_mₑ": 4.5, "hole_masses_by_direction_mₑ": {"in the ab plane": 24, "along c": 1.7}, "hole_density_of_states_mass_mₑ": 7.8, "effective_density_of_valence_states_at_300_K_per_cm3": 5.5e+20, "valence_top_at": "Γ", "distance_to_the_next_valence_band_eV": 0.0}, "structure": {"cell": {"a": 9.962, "c": 3.933}, "sites": [["Sr", "1a", 0, 0, 0], ["Sr", "3j", 0.4123, 0.1077, 0], ["Sr", "3k", 0.1172, 0.7174, 0.5], ["H", "3j", 0.1188, 0.2766, 0], ["H", "3j", 0.4248, 0.3652, 0], ["H", "3k", 0.0489, 0.4396, 0.5], ["H", "3k", 0.2161, 0.113, 0.5], ["Cl", "1c", "1/3", "2/3", 0], ["Cl", "1f", "2/3", "1/3", 0.5]], "relaxed_in": "r²SCAN", "starting_structure": "a calculated one from the Materials Project"}, "ground_state": {"method": "r²SCAN", "program": "dft", "energy_above_hull_meV_per_atom": 0, "magnetic_order": "none"}, "notes_on_the_results": {"notes": ["Two bands meet at the valence top."]}, "run_times": {"this_property": ["r²SCAN single point with band energies, 5 runs (21 atoms, 54 k-points): from 9 s (bands at 30 k-points) to 27 s (bands at 320 k-points) on 16 vCPUs (AMD EPYC), summing to 1.7 min.", "BoltzTraP2, band interpolation and Boltzmann transport (21 atoms, 11 bands, 468 irreducible k-points): 7 s on 4 vCPUs (AMD EPYC).", "Together these used 28 vCPU-minutes."]}}